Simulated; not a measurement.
{"formula": "FeCo4Ir15", "space_group": "P4/mmm", "property": "magnetic ground state among collinear orders", "method": {"name": "r²SCAN", "program": "dft", "known_error": "On metals of V to Ni other than oxides and halides in our tests, it told rightly whether a magnet has a net moment or is an antiferromagnet in 82 of 96, made strong magnets' net moments 14% too large on average, and gave moments to 13 of 22 that have no magnetic order. Its competing phases and elements may have used any of our builds. Put on one zero, their energies agreed within 0.13 meV per atom in nine of ten, but about one magnetic run in fifty ended in another state."}, "notes": ["The moments are spins alone, and a site's is that within a sphere whose radius is about 0.4 of its atom's shortest bond.", "A label such as Co1 counts that element's sites, in the structure's order.", "The values with spin–orbit coupling rest on a further run, with no atom moved and the spins started along c. All the others leave it out.", "r²SCAN puts the magnetic metals Cr, Fe and Co too low in energy beside many of their compounds, so one that has been made can seem unstable, most of all where that element is among its competing phases.", "Plain r²SCAN's moments in the antiferromagnetic metals that we tested were about right where the measured ones are large, but 1 to 2 μB too high where those are about 2 μB or less. Plain r²SCAN also gives moments, small or large, to many metals that have no magnetic order."], "caution": "Some of these results are doubtful; see the notes after them.", "values": {"magnetic_order": "antiferromagnetic", "kind_of_order_is_decided_in_this_method": true, "net_moment_μB_per_formula_unit": 0.0, "site_moments_μB": {"Fe": [3.22, -3.22], "Co1": [2.08, -2.08], "Co2": [2.06, -2.06]}, "with_spin_orbit": {"sizes_of_spin_moments_μB": {"Fe": 3.21, "Co": 2.03}}, "without_it_on_the_same_k_points": {"sizes_of_spin_moments_μB": {"Fe": 3.23, "Co": 2.09}}, "list_of_orders": [{"order": "the ground state's order (spins opposed in 4/5 of the Co2–Co2 pairs at 3.79 Å and none of the Co1–Fe pairs at 3.81 Å)", "energy_meV_per_magnetic_atom": -70}, {"order": "spins opposed in 3/5 of the Co2–Co2 pairs at 3.79 Å and all of the Co1–Fe pairs at 3.81 Å", "energy_meV_per_magnetic_atom": -69}, {"order": "spins opposed in 2/5 of the Co2–Co2 pairs at 3.79 Å and all of the Co1–Fe pairs at 3.81 Å", "energy_meV_per_magnetic_atom": -60}, {"order": "spins opposed in all of the Co2–Co2 pairs at 3.79 Å and none of the Co1–Fe pairs at 3.81 Å", "energy_meV_per_magnetic_atom": -34}, {"order": "Co opposed to Fe (spins opposed in none of the Co2–Co2 pairs at 3.79 Å and all of the Co1–Fe pairs at 3.81 Å)", "energy_meV_per_magnetic_atom": -32}, {"order": "parallel spins", "energy_meV_per_magnetic_atom": 0}]}, "structure": {"cell": {"a": 3.795, "c": 18.873}, "sites": [["Fe", "1a", 0, 0, 0], ["Co", "2g", 0, 0, 0.2002], ["Co", "2g", 0, 0, 0.4003], ["Ir", "1c", 0.5, 0.5, 0], ["Ir", "2e", 0, 0.5, 0.5], ["Ir", "2h", 0.5, 0.5, 0.2006], ["Ir", "2h", 0.5, 0.5, 0.4002], ["Ir", "4i", 0, 0.5, 0.1008], ["Ir", "4i", 0, 0.5, 0.3004]], "relaxed_in": "r²SCAN", "starting_structure": "a calculated one from the Alexandria database"}, "ground_state": {"method": "r²SCAN", "program": "dft", "energy_above_hull_meV_per_atom": 44}, "notes_on_the_results": {"notes": ["By their coarse meshes of k-points, the list's energies can be several meV off.", "Spins are parallel out to 3.78 Å, and opposed in all of the Co1–Co1 pairs at 3.79 Å and in all of the Co2–Co2 pairs at 3.79 Å. The spins form alternating (110) layers, 2.7 Å apart.", "This is the lowest state found from 31 collinear starts. The list's distances and energies, per Fe or Co atom, are from rougher runs with fewer k-points, on the structure relaxed from parallel spins. With the two compared states relaxed and with the full k-points, this state lies 69 meV per Fe or Co atom below parallel spins. The list leaves out further states, from −54 up."]}}